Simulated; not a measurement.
{"material": "Sr₀.₅Ca₀.₅SnO₃/SrZr₀.₇₅Sn₀.₂₅O₃ on SrZr₀.₇₅Sn₀.₂₅O₃(001)", "family": "junctions of perovskite oxides", "design": {"substrate": "SrZr0.75Sn0.25O3", "face": "001", "first": "Sr0.5Ca0.5SnO3", "second": "SrZr0.75Sn0.25O3"}, "junction": "Sr₀.₅Ca₀.₅SnO₃/SrZr₀.₇₅Sn₀.₂₅O₃ on SrZr₀.₇₅Sn₀.₂₅O₃(001)", "structure": "perovskite", "substrate": "SrZr₀.₇₅Sn₀.₂₅O₃", "face": "(001)", "method": {"program": "dft", "version": "0.2.0 for most permittivities and relaxations of superlattices", "settings": "PAW at 520 eV. Each layer is relaxed in r²SCAN as a strained bulk crystal. Its band edges are those of a dielectric-dependent hybrid, which is PBE0 with its share of exact exchange set once to the inverse of the layer's electronic permittivity in r²SCAN. r²SCAN adds the shifts from a finer k-mesh and from spin–orbit coupling. The potentials at the atoms of an r²SCAN superlattice line up the two layers, whose middles are held while the interfaces relax, and the barriers are the mean of its two interfaces'."}, "check_against_measurements": {"summary": "The barrier for holes was compared with five measured junctions (Schafranek et al., 2011; Treske et al., 2015; Baniecki et al., 2017; Kim et al., 2019; Hoffmann et al., 2026), which are too few for a verdict. Two of the five are photoemission values that their authors think 0.3 and 0.4 eV too small, and two more junctions were left out since laboratories disagree. Its mean error was 0.58 eV in a value, more than the measured values' mean size of 0.34 eV, and 0.43 eV in a change between two junctions, which beats predicting no change (0.73 eV) only through one of the five. Two barriers calculated as 1.1 eV were measured as 0.16 and 0.30 eV, and one calculated as −0.54 eV as 0.15 eV. HSE06, which hadn't been chosen beforehand, did better on the same five, with 0.37 eV in a value and 0.16 eV in a change. The barrier for electrons did worse than predicting no change, with a mean error of 1.2 eV on six junctions, whose values were derived from valence offsets and gaps, or from tunnelling fits that their authors call underestimates (Kim et al., 2017 and 2019; Cho et al., 2021). Alloys and the gaps are unchecked.", "properties": {"barrier for holes": {"bar": "missed, with too few cases, an error in a change of 0.43 eV, against a bar of 0.35 and 0.73 for predicting no change, and an error in a value of 0.58 eV, against a bar of 0.17", "least_change_taken_as_resolved": "0.75 eV"}}, "failed": {"barrier for electrons": "an error in a change of 0.83 eV, against a bar of 0.13 and 0.27 for predicting no change"}}, "warnings": "An alloy is one small ordered cell, the interfaces are undoped, and the atoms don't vibrate. Whether a layer could be grown, or would relax its strain, separate or take another structure, is untested. Each bulk layer keeps a centre of inversion, so a ferroelectric is calculated unpolarised. The superlattice's free planes can polarise. In five junctions with a titanate, barring their moves in the plane changed the r²SCAN line-up by up to 0.05 eV. Relaxed in the DFT code's r²SCAN, eleven alloys' lattice constants lay from 0.1% below to 0.8% above the interpolated ones, so an alloy's strains can be out by that much. Two B cations in equal amounts are in rock-salt order, whose gap may be far from a random alloy's. The layers share an AO plane at one interface and a BO₂ plane at the other, and the barriers are the mean of the two. Those planes leave no charge even where the cations' valences differ, so any electron gas is left out.", "definitions": "The barrier for electrons is the second layer's conduction edge less the first's, and that for holes is the first's valence edge less the second's. Of the four methods, the last is the result, and the only one that the check against measurements speaks of. The substrate only sets the lattice in the plane. Strain is positive under tension, against a lattice that in an alloy is interpolated linearly between calculated ones.", "barriers_from_the_first_layer_into_the_second_eV": {"r²SCAN": {"electrons": 1.895, "holes": -0.032}, "HSE06": {"electrons": 2.097, "holes": -0.083}, "dielectric-dependent hybrid": {"electrons": 2.121, "holes": -0.11}, "that hybrid with spin–orbit coupling": {"electrons": 2.115, "holes": -0.111}}, "calculated_alignment": "staggered (type II)", "layers": [{"material": "Sr₀.₅Ca₀.₅SnO₃", "is_an_ordered_model_of_an_alloy": true, "strains_along_the_cell_vectors_in_the_plane_percent": [2.33, 2.33], "principal_strains_in_the_plane_percent": [2.33, 2.33], "strain_along_the_growth_percent": -1.47, "mean_bonds_A": {"Sn–O": 2.083}, "mean_B_O_B_angles_degrees": {"in the plane": 153.9, "across the plane": 149.0}, "electronic_permittivity_r2scan": 4.05, "share_of_exact_exchange": 0.247, "orbitals_of_the_edges_r2scan": {"valence": {"O 2p": 0.99, "Sr 4p": 0.006}, "conduction": {"O 2s": 0.225, "O 2p": 0.249, "Sn 5s": 0.402, "Sr 5s": 0.06, "Ca 4s": 0.057}}, "gap_eV": {"r²SCAN": 2.643, "HSE06": 3.54, "dielectric-dependent hybrid": 4.23, "that hybrid with spin–orbit coupling": 4.234}, "structure_before_relaxing_A": {"symbols": ["O", "O", "O", "O", "O", "O", "O", "O", "O", "O", "O", "O", "Sn", "Sn", "Sn", "Sn", "Sr", "Ca", "Sr", "Ca"], "cell": [[5.79, 0.0, 0.0], [0.0, 5.79, 0.0], [0.0, 0.0, 7.891052]], "positions": [[1.30275, 1.59225, -0.197292], [4.19775, 1.30275, 0.197292], [1.59225, 4.48725, -0.197292], [4.48725, 4.19775, 0.197292], [0.289478, 0.0, 1.972763], [2.605522, 2.895, 1.972763], [1.30275, 1.59225, 4.142818], [4.19775, 1.30275, 3.748234], [1.59225, 4.48725, 4.142818], [4.48725, 4.19775, 3.748234], [-0.289478, 0.0, 5.918289], [3.184478, 2.895, 5.918289], [0.0, 0.0, 0.0], [2.895, 2.895, 0.0], [0.0, 0.0, 3.945526], [2.895, 2.895, 3.945526], [2.895, 0.0, 1.972763], [0.0, 2.895, 1.972763], [2.895, 0.0, 5.918289], [0.0, 2.895, 5.918289]]}, "structure_after_relaxing_A": {"symbols": ["O", "O", "O", "O", "O", "O", "O", "O", "O", "O", "O", "O", "Sn", "Sn", "Sn", "Sn", "Sr", "Ca", "Sr", "Ca"], "cell": [[5.79, 0.0, 0.0], [0.0, 5.79, 0.0], [0.0, 0.0, 7.883018]], "positions": [[1.206876, 1.68345, 7.484004], [4.132595, 1.244021, 0.312222], [1.657405, 4.545979, 7.570796], [4.583124, 4.10655, 0.399015], [0.460636, 0.257092, 1.970755], [2.332068, 2.965719, 1.970755], [1.206876, 1.68345, 4.340524], [4.132595, 1.244021, 3.629287], [1.657405, 4.545979, 4.253731], [4.583124, 4.10655, 3.542495], [5.329364, -0.257092, 5.912264], [3.457932, 2.824281, 5.912264], [-0.0, -0.0, -0.0], [2.895, 2.895, 0.0], [-0.0, -0.0, 3.941509], [2.895, 2.895, 3.941509], [2.928674, -0.205638, 1.970755], [-0.057943, 2.652587, 1.970755], [2.861326, 0.205638, 5.912264], [0.057943, 3.137413, 5.912264]]}}, {"material": "SrZr₀.₇₅Sn₀.₂₅O₃", "is_an_ordered_model_of_an_alloy": true, "strains_along_the_cell_vectors_in_the_plane_percent": [0.0, 0.0], "principal_strains_in_the_plane_percent": [0.0, 0.0], "strain_along_the_growth_percent": -0.03, "mean_bonds_A": {"Zr–O": 2.094, "Sn–O": 2.07}, "mean_B_O_B_angles_degrees": {"in the plane": 157.2, "across the plane": 156.8}, "electronic_permittivity_r2scan": 4.13, "share_of_exact_exchange": 0.242, "orbitals_of_the_edges_r2scan": {"valence": {"O 2p": 0.99}, "conduction": {"O 2p": 0.02, "Zr 4d": 0.976}}, "gap_eV": {"r²SCAN": 4.505, "HSE06": 5.554, "dielectric-dependent hybrid": 6.241, "that hybrid with spin–orbit coupling": 6.239}, "structure_before_relaxing_A": {"symbols": ["O", "O", "O", "O", "O", "O", "O", "O", "O", "O", "O", "O", "Zr", "Zr", "Zr", "Sn", "Sr", "Sr", "Sr", "Sr"], "cell": [[5.79, 0.0, 0.0], [0.0, 5.79, 0.0], [0.0, 0.0, 8.188]], "positions": [[1.30275, 1.59225, -0.204707], [4.19775, 1.30275, 0.204707], [1.59225, 4.48725, -0.204707], [4.48725, 4.19775, 0.204707], [0.28949, 0.0, 2.047], [2.60551, 2.895, 2.047], [1.30275, 1.59225, 4.298707], [4.19775, 1.30275, 3.889293], [1.59225, 4.48725, 4.298707], [4.48725, 4.19775, 3.889293], [-0.28949, 0.0, 6.141], [3.18449, 2.895, 6.141], [0.0, 0.0, 0.0], [2.895, 2.895, 0.0], [0.0, 0.0, 4.094], [2.895, 2.895, 4.094], [2.895, 0.0, 2.047], [0.0, 2.895, 2.047], [2.895, 0.0, 6.141], [0.0, 2.895, 6.141]]}, "structure_after_relaxing_A": {"symbols": ["O", "O", "O", "O", "O", "O", "O", "O", "O", "O", "O", "O", "Zr", "Zr", "Zr", "Sn", "Sr", "Sr", "Sr", "Sr"], "cell": [[5.79, 0.0, 0.0], [-0.0, 5.79, 0.0], [0.003437, 0.004196, 8.185195]], "positions": [[1.225219, 1.678917, 7.882706], [4.116654, 1.221957, 0.298557], [1.676783, 4.572239, 7.886638], [4.568218, 4.115279, 0.302489], [0.410956, 0.097494, 2.049462], [2.487891, 2.982509, 2.062745], [1.293673, 1.624635, 4.401739], [4.166595, 1.291617, 3.791477], [1.626842, 4.50258, 4.393718], [4.499764, 4.169561, 3.783457], [5.382481, -0.093298, 6.135734], [3.305545, 2.811687, 6.122451], [0.0, 0.0, 0.0], [2.895, 2.895, -0.0], [0.001718, 0.002098, 4.092598], [2.896718, 2.897098, 4.092598], [2.923024, -0.157909, 2.064791], [-0.033894, 2.742134, 2.060881], [2.870413, 0.162105, 6.120404], [0.03733, 3.052062, 6.124314]]}}], "superlattice": {"thicknesses_A": {"Sr₀.₅Ca₀.₅SnO₃": 21.7, "SrZr₀.₇₅Sn₀.₂₅O₃": 26.6}, "atoms_held": [1, 3, 6, 8, 11, 14, 17, 20, 23, 26, 29, 31, 34, 36, 39, 42, 45, 48, 51, 53, 56, 59, 63, 66, 70, 73, 76, 79, 82, 85, 89, 92, 95, 98, 102, 105, 108, 111, 115, 118], "structure_before_relaxing_A": {"symbols": ["O", "O", "O", "O", "O", "O", "O", "O", "O", "O", "O", "O", "O", "O", "O", "O", "O", "O", "O", "O", "O", "O", "O", "O", "O", "O", "O", "O", "O", "O", "O", "O", "O", "Sn", "Sn", "Sn", "Sn", "Sn", "Sn", "Sn", "Sn", "Sn", "Sn", "Sn", "Sr", "Sr", "Sr", "Ca", "Ca", "Ca", "Sr", "Sr", "Ca", "Ca", "Ca", "O", "O", "O", "O", "O", "O", "O", "O", "O", "O", "O", "O", "O", "O", "O", "O", "O", "O", "O", "O", "O", "O", "O", "O", "O", "O", "O", "O", "O", "O", "O", "O", "O", "O", "O", "O", "O", "O", "O", "Zr", "Zr", "Zr", "Zr", "Zr", "Zr", "Zr", "Zr", "Zr", "Zr", "Sn", "Sn", "Sn", "Sr", "Sr", "Sr", "Sr", "Sr", "Sr", "Sr", "Sr", "Sr", "Sr", "Sr", "Sr", "Sr"], "cell": [[5.79, 0.0, 0.0], [0.0, 5.79, 0.0], [0.01117, 0.013637, 48.280183]], "positions": [[1.218046, 1.697087, 47.881169], [1.206876, 1.68345, 7.484004], [1.206876, 1.68345, 15.367022], [4.132595, 1.244021, 8.19524], [4.132595, 1.244021, 16.078258], [1.668575, 4.559616, 47.967961], [1.657405, 4.545979, 7.570796], [1.657405, 4.545979, 15.453814], [4.583124, 4.10655, 8.282033], [4.583124, 4.10655, 16.165051], [0.460636, 0.257092, 1.970755], [0.460636, 0.257092, 9.853773], [0.460636, 0.257092, 17.736791], [2.332068, 2.965719, 1.970755], [2.332068, 2.965719, 9.853773], [2.332068, 2.965719, 17.736791], [1.206876, 1.68345, 4.340524], [1.206876, 1.68345, 12.223542], [1.206876, 1.68345, 20.10656], [4.132595, 1.244021, 3.629287], [4.132595, 1.244021, 11.512305], [4.132595, 1.244021, 19.395323], [1.657405, 4.545979, 4.253731], [1.657405, 4.545979, 12.136749], [1.657405, 4.545979, 20.019767], [4.583124, 4.10655, 3.542495], [4.583124, 4.10655, 11.425513], [4.583124, 4.10655, 19.308531], [5.329364, 5.532908, 5.912264], [5.329364, 5.532908, 13.795282], [3.457932, 2.824281, 5.912264], [3.457932, 2.824281, 13.795282], [3.457932, 2.824281, 21.6783], [0.0, 0.0, -0.0], [5.79, 5.79, 7.883018], [5.79, 5.79, 15.766036], [2.895, 2.895, 7.883018], [2.895, 2.895, 15.766036], [5.79, 5.79, 3.941509], [5.79, 5.79, 11.824527], [5.79, 5.79, 19.707545], [2.895, 2.895, 3.941509], [2.895, 2.895, 11.824527], [2.895, 2.895, 19.707545], [2.928674, 5.584362, 1.970755], [2.928674, 5.584362, 9.853773], [2.928674, 5.584362, 17.736791], [5.732057, 2.652587, 1.970755], [5.732057, 2.652587, 9.853773], [5.732057, 2.652587, 17.736791], [2.861326, 0.205638, 5.912264], [2.861326, 0.205638, 13.795282], [0.057943, 3.137413, 5.912264], [0.057943, 3.137413, 13.795282], [0.057943, 3.137413, 21.6783], [1.222641, 1.67577, 23.422109], [1.226078, 1.679966, 31.607304], [1.229515, 1.684162, 39.792499], [4.117513, 1.223006, 24.023155], [4.12095, 1.227202, 32.20835], [4.124387, 1.231398, 40.393545], [4.116654, 1.221957, 0.298557], [1.674205, 4.569092, 23.426041], [1.677642, 4.573288, 31.611236], [1.681079, 4.577484, 39.796431], [4.569077, 4.116328, 24.027087], [4.572514, 4.120524, 32.212282], [4.575951, 4.12472, 40.397477], [4.568218, 4.115279, 0.302489], [0.411815, 0.098543, 25.77406], [0.415252, 0.102739, 33.959255], [0.418689, 0.106935, 42.14445], [2.48875, 2.983558, 25.787343], [2.492187, 2.987754, 33.972538], [2.495624, 2.99195, 42.157733], [1.294532, 1.625684, 28.126337], [1.297969, 1.62988, 36.311532], [1.301406, 1.634076, 44.496727], [4.167454, 1.292666, 27.516075], [4.170891, 1.296862, 35.70127], [4.174328, 1.301058, 43.886465], [1.627701, 4.503629, 28.118316], [1.631138, 4.507825, 36.303511], [1.634575, 4.512021, 44.488706], [4.500623, 4.17061, 27.508055], [4.50406, 4.174806, 35.69325], [4.507497, 4.179002, 43.878445], [5.379903, 5.693555, 21.675137], [5.38334, 5.697751, 29.860332], [5.386777, 5.701947, 38.045527], [5.390214, 5.706143, 46.230722], [3.306404, 2.812736, 29.847049], [3.309841, 2.816932, 38.032244], [3.313278, 2.821128, 46.217439], [5.790859, 5.791049, 23.724598], [5.794296, 5.795245, 31.909793], [5.797733, 5.799441, 40.094988], [2.895859, 2.896049, 23.724598], [2.899296, 2.900245, 31.909793], [2.902733, 2.904441, 40.094988], [2.895, 2.895, -0.0], [5.792577, 5.793147, 27.817196], [5.796014, 5.797343, 36.002391], [5.799451, 5.801539, 44.187586], [2.897577, 2.898147, 27.817196], [2.901014, 2.902343, 36.002391], [2.904451, 2.906539, 44.187586], [2.923883, 5.63314, 25.789389], [2.92732, 5.637336, 33.974584], [2.930757, 5.641532, 42.159779], [5.756965, 2.743183, 25.785479], [5.760402, 2.747379, 33.970674], [5.763839, 2.751575, 42.155869], [2.867835, 0.158958, 21.659807], [2.871272, 0.163154, 29.845002], [2.874709, 0.16735, 38.030197], [2.878146, 0.171546, 46.215392], [0.038189, 3.053111, 29.848912], [0.041626, 3.057307, 38.034107], [0.045063, 3.061503, 46.219302]]}, "structure_after_relaxing_A": {"symbols": ["O", "O", "O", "O", "O", "O", "O", "O", "O", "O", "O", "O", "O", "O", "O", "O", "O", "O", "O", "O", "O", "O", "O", "O", "O", "O", "O", "O", "O", "O", "O", "O", "O", "Sn", "Sn", "Sn", "Sn", "Sn", "Sn", "Sn", "Sn", "Sn", "Sn", "Sn", "Sr", "Sr", "Sr", "Ca", "Ca", "Ca", "Sr", "Sr", "Ca", "Ca", "Ca", "O", "O", "O", "O", "O", "O", "O", "O", "O", "O", "O", "O", "O", "O", "O", "O", "O", "O", "O", "O", "O", "O", "O", "O", "O", "O", "O", "O", "O", "O", "O", "O", "O", "O", "O", "O", "O", "O", "O", "Zr", "Zr", "Zr", "Zr", "Zr", "Zr", "Zr", "Zr", "Zr", "Zr", "Sn", "Sn", "Sn", "Sr", "Sr", "Sr", "Sr", "Sr", "Sr", "Sr", "Sr", "Sr", "Sr", "Sr", "Sr", "Sr"], "cell": [[5.79, 0.0, 0.0], [0.0, 5.79, 0.0], [0.01117, 0.013637, 48.280183]], "positions": [[1.291354, 1.606629, 47.914224], [1.206876, 1.68345, 7.484004], [1.205615, 1.681234, 15.371095], [4.132595, 1.244021, 8.19524], [4.132295, 1.237679, 16.083365], [1.666836, 4.551976, 47.950039], [1.657405, 4.545979, 7.570796], [1.659201, 4.542386, 15.45523], [4.583124, 4.10655, 8.282033], [4.585441, 4.100339, 16.166768], [0.461952, 0.240212, 1.970332], [0.460636, 0.257092, 9.853773], [0.466316, 0.247003, 17.742198], [2.367231, 2.95714, 1.979708], [2.332068, 2.965719, 9.853773], [2.333913, 2.961186, 17.744456], [1.196896, 1.692908, 4.33604], [1.206876, 1.68345, 12.223542], [1.216699, 1.666312, 20.125882], [4.134385, 1.248957, 3.619931], [4.132595, 1.244021, 11.512305], [4.135664, 1.228126, 19.400794], [1.659417, 4.55375, 4.258659], [1.657405, 4.545979, 12.136749], [1.660968, 4.529477, 20.044704], [4.584173, 4.108673, 3.532244], [4.583124, 4.10655, 11.425513], [4.596374, 4.083319, 19.313706], [5.326427, 5.533575, 5.911203], [5.329364, 5.532908, 13.795282], [3.45934, 2.823069, 5.912119], [3.457932, 2.824281, 13.795282], [3.43284, 2.825749, 21.692845], [0.013534, -0.023943, -0.024858], [5.79, 5.79, 7.883018], [5.791449, 5.784743, 15.768974], [2.895, 2.895, 7.883018], [2.895566, 2.890243, 15.769915], [5.79169, 5.789284, 3.93841], [5.79, 5.79, 11.824527], [5.791324, 5.775939, 19.713177], [2.893085, 2.903376, 3.944888], [2.895, 2.895, 11.824527], [2.90286, 2.879043, 19.718107], [2.937962, 5.60751, 1.948815], [2.928674, 5.584362, 9.853773], [2.93268, 5.572691, 17.745915], [5.753844, 2.645652, 2.000227], [5.732057, 2.652587, 9.853773], [5.734197, 2.643246, 17.734489], [2.860171, 0.210035, 5.910672], [2.861326, 0.205638, 13.795282], [0.058131, 3.138371, 5.914628], [0.057943, 3.137413, 13.795282], [0.040227, 3.125527, 21.64855], [1.164915, 1.741622, 23.334109], [1.226078, 1.679966, 31.607304], [1.228641, 1.681966, 39.790771], [4.086097, 1.2138, 24.021544], [4.12095, 1.227202, 32.20835], [4.122083, 1.227474, 40.390526], [4.189324, 1.247132, 0.250753], [1.678472, 4.593887, 23.457588], [1.677642, 4.573288, 31.611236], [1.681911, 4.57756, 39.799456], [4.552146, 4.142055, 24.061447], [4.572514, 4.120524, 32.212282], [4.577438, 4.120674, 40.397051], [4.600156, 4.104649, 0.333647], [0.416742, 0.137787, 25.760181], [0.415252, 0.102739, 33.959255], [0.410746, 0.108269, 42.149747], [2.483357, 2.963036, 25.785111], [2.492187, 2.987754, 33.972538], [2.49514, 2.981665, 42.151977], [1.299136, 1.624146, 28.136927], [1.297969, 1.62988, 36.311532], [1.297015, 1.629306, 44.492601], [4.171173, 1.296949, 27.521501], [4.170891, 1.296862, 35.70127], [4.167922, 1.291967, 43.895976], [1.627138, 4.504685, 28.103746], [1.631138, 4.507825, 36.303511], [1.630953, 4.507134, 44.466851], [4.499262, 4.176757, 27.498365], [4.50406, 4.174806, 35.69325], [4.502015, 4.17767, 43.868881], [5.360681, 5.552318, 21.683114], [5.387558, 5.697137, 29.85642], [5.386777, 5.701947, 38.045527], [5.391915, 5.679202, 46.244131], [3.306312, 2.820239, 29.845788], [3.309841, 2.816932, 38.032244], [3.312017, 2.840902, 46.197659], [5.783935, 5.809469, 23.716333], [5.794296, 5.795245, 31.909793], [5.796589, 5.79792, 40.096365], [2.891233, 2.91042, 23.72482], [2.899296, 2.900245, 31.909793], [2.903116, 2.902334, 40.092448], [2.902026, 2.874323, -0.035828], [5.795003, 5.799752, 27.811767], [5.796014, 5.797343, 36.002391], [5.795469, 5.792564, 44.19199], [2.897982, 2.897261, 27.814953], [2.901014, 2.902343, 36.002391], [2.900686, 2.902731, 44.176127], [2.927761, 5.626793, 25.793255], [2.92732, 5.637336, 33.974584], [2.926673, 5.639812, 42.158798], [5.750175, 2.753138, 25.772079], [5.760402, 2.747379, 33.970674], [5.763343, 2.747391, 42.15923], [2.863453, 0.188375, 21.708629], [2.871907, 0.161526, 29.841724], [2.874709, 0.16735, 38.030197], [2.868885, 0.16299, 46.195365], [0.038903, 3.054401, 29.846629], [0.041626, 3.057307, 38.034107], [0.048659, 3.043764, 46.237045]]}}, "run_times": ["r²SCAN relaxation of a strained layer in the DFT code, 4 runs (20 atoms): 40 to 69 s each on 16 vCPUs (AMD EPYC, Intel Xeon).", "r²SCAN bands and permittivity of a strained layer in the DFT code, 2 runs (20 atoms): 73 to 148 s each on 16 vCPUs (AMD EPYC).", "r²SCAN, HSE06, dielectric-dependent hybrid and spin–orbit levels of a strained layer in the DFT code, 2 runs (20 atoms): 163 to 414 s each on 16 vCPUs (AMD EPYC).", "r²SCAN relaxation of the superlattice (120 atoms): 157 s on 16 vCPUs (AMD EPYC)."]}